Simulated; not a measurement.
{"series": "Knocking O off fluorinated monoclinic ZrO₂(-111), with 18.0 F per nm², from atom 108", "what_changes": "the kick's angle from the normal, at one azimuth", "about": "These values are gathered from the members' own records, and the series may have further members that aren't given here. A pair of members is compared in the methods that have both. The methods disagree on it if two put it in opposite orders, each by more than any stated margin, and it's otherwise too close to tell if one is within that margin. Signs are counted likewise. A percentage is null where the mean size is within the margin. Agreement between methods doesn't show that they're right.", "quantities": [{"quantity": "the least kick that takes it off, in eV", "methods_and_checks": ["Molecular dynamics in r²SCAN in VASP, on few k-points, with each threshold found to within 3%. Where surfaces are compared, each has one site, chosen for its few bonds to the host, and beside a foreign atom if any is. It needn't be the easiest site. A group's atoms all get the same velocity, and the threshold for a recoil of just one of them could be quite different. A sample was searched again in other functionals. Three thresholds in r²SCAN were checked against electron-beam damage. A threshold's largest part is the energy to free an atom, which was checked by 24 elements' cohesive energies, without zero-point or spin–orbit terms. In r²SCAN those are a mean of 0.36 eV (6%) off, and the differences between elements 0.51 eV (25%), of which 94% have the right sign. The three thresholds meet the marks that were set beforehand, and those differences miss theirs, of 20%. Neither check has a surface of this sort, so it's unchecked."], "members": [{"member": "0°", "r²SCAN": 10.8}, {"member": "25°", "r²SCAN": 11.1}, {"member": "50°", "note": "Its own record lists doubts.", "r²SCAN": 13.7}]}, {"quantity": "the frozen removal energy, in eV", "methods_and_checks": ["In VASP, on few k-points. The energy to take the kicked atoms far away with every atom frozen, theirs and the slab's, as single points on the r²SCAN structure. The slab and the free atoms are each neutral, and each the lowest that a few starting spins led to. The other methods start from r²SCAN's electronic states, and only rVV10 has long-range dispersion. Nothing relaxes, so it's more than a desorption energy. It can't be measured."], "members": [{"member": "0°", "r²SCAN": 9.5, "r²SCAN+rVV10": 9.62, "PBEsol": 9.85, "RPBE": 8.74, "HSE06": 9.22}, {"member": "25°", "r²SCAN": 9.5, "r²SCAN+rVV10": 9.62, "PBEsol": 9.85, "RPBE": 8.74, "HSE06": 9.22}, {"member": "50°", "note": "Its own record lists doubts.", "r²SCAN": 9.5, "r²SCAN+rVV10": 9.62, "PBEsol": 9.85, "RPBE": 8.74, "HSE06": 9.22}], "agreement": {"margin": 0.1, "all methods": {"on_each_member's_sign": {"agree": 3, "disagree": 0}, "on_each_pair's_order": {"agree": 0, "disagree": 0, "too_close_to_tell": 3}}, "r²SCAN+rVV10 against r²SCAN": {"on_each_member's_sign": {"agree": 3, "disagree": 0}, "on_each_pair's_order": {"agree": 0, "disagree": 0, "too_close_to_tell": 3}, "mean_difference": 0.12, "mean_absolute_difference_as_percent_of_the_mean_size": 1.3, "mean_absolute_difference_in_changes_between_members_as_percent_of_their_mean_size": null}, "PBEsol against r²SCAN": {"on_each_member's_sign": {"agree": 3, "disagree": 0}, "on_each_pair's_order": {"agree": 0, "disagree": 0, "too_close_to_tell": 3}, "mean_difference": 0.35, "mean_absolute_difference_as_percent_of_the_mean_size": 3.7, "mean_absolute_difference_in_changes_between_members_as_percent_of_their_mean_size": null}, "RPBE against r²SCAN": {"on_each_member's_sign": {"agree": 3, "disagree": 0}, "on_each_pair's_order": {"agree": 0, "disagree": 0, "too_close_to_tell": 3}, "mean_difference": -0.76, "mean_absolute_difference_as_percent_of_the_mean_size": 8.0, "mean_absolute_difference_in_changes_between_members_as_percent_of_their_mean_size": null}, "HSE06 against r²SCAN": {"on_each_member's_sign": {"agree": 3, "disagree": 0}, "on_each_pair's_order": {"agree": 0, "disagree": 0, "too_close_to_tell": 3}, "mean_difference": -0.28, "mean_absolute_difference_as_percent_of_the_mean_size": 2.9, "mean_absolute_difference_in_changes_between_members_as_percent_of_their_mean_size": null}}}]}